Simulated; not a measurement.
{"formula": "Bi2MgO6", "space_group": "P4_2/mnm", "property": "point defect", "of": {"defect": "interstitial Bi"}, "method": {"name": "DD-RSH-CAM supercell at one k-point, with the atoms held where r²SCAN left them after a search in PBEsol, and corrected for its size", "program": "VASP 6.6.1, with our DFT code for the band gap and the permittivities, and pydefect 0.10.1 for the correction", "known_error": "This sort of defect wasn't checked systematically, but donors' levels deeper than 0.1 eV were 0.4 eV from measured ones on average, and anion vacancies' 0.2 eV."}, "notes": ["Those differ slightly, which adds to the error of any difference between the runs, and can by itself fail a check.", "Charges from +3 to +1 were calculated, in a supercell of 72 atoms whose images lie 9.7 Å apart. There, at one mean-value k-point, away from Γ, VASP relaxed 14 defect structures with PBEsol, and then, with r²SCAN, the best at each charge that the defect held. A relaxation stops, often at its first step in the second functional, once it is predicted to gain under 4 meV more in the first or 8 meV in the second, and that gain is counted. One that runs out of steps may have up to 50 meV left. The size correction (after Kumagai and Oba) uses a static permittivity of 12.0 to 16.0 by axis, from our DFT code's perturbation theory with r²SCAN. That functional gives this crystal a direct gap of only 0.10 eV, so the permittivity is a rough one, from a coarse k-mesh that avoids the points of high symmetry.", "VASP then ran DD-RSH-CAM on two of the defect's structures and on the perfect cell, with the atoms held. Those are the states that were stable in r²SCAN or might become so, and the hybrid hasn't tested any other charge. The valence-band top is the perfect cell's highest level, moved by r²SCAN's step from its k-point to the true top, and the gap of 1.8 eV is DD-RSH-CAM's by our DFT code. These values leave out spin–orbit coupling, which widens the ground state's gap by 0.04 eV. DD-RSH-CAM's share of exact exchange falls from 100% at short range to 17% at long range, which is the inverse of the crystal's electronic permittivity, and is half way between at 0.4 Å.", "Only its likeliest places were calculated, so a lower one may have been missed.", "The remaining notes are on the crystal's structure and ground state.", "The ground state's two gaps alone don't show whether spin–orbit coupling has inverted the bands."], "caution": "Some of these results are doubtful; see the notes after them.", "structure": {"cell": {"a": 4.843, "c": 9.762}, "sites": [["Bi", "4e", 0, 0, 0.333], ["Mg", "2a", 0, 0, 0], ["O", "4f", 0.3035, 0.3035, 0], ["O", "8j", 0.3075, 0.3075, 0.3344]], "relaxed_in": "r²SCAN", "starting_structure": "a calculated one from the Materials Project"}, "values": {"stable_charges": null, "transition_levels": null}, "ground_state": {"method": "r²SCAN", "program": "our DFT code", "energy_above_hull_meV_per_atom": 14, "magnetic_order": "none"}, "notes_on_the_results": {"notes": ["Its levels in DD-RSH-CAM aren't settled, since at a charge of +3 a carrier has a wide orbital, which in so small a cell gains up to 0.3 eV too much by exchange with itself.", "Counting from the valence-band top, the study from r²SCAN's energies, in HSE06's gap of 1.0 eV, has (+3/+2) shallow, about 0.11 eV from the conduction-band bottom by a hydrogen-like model; (+2/+1) shallow, about 0.047 eV from the conduction-band bottom by a hydrogen-like model; (+1/0) shallow, about 0.012 eV from the conduction-band bottom by a hydrogen-like model.", "These further numbers aren't settled. By DD-RSH-CAM's own states, at +3 and +2, the charge is +3 throughout the gap. The energy of so spread an electron depends on the cell. At its one k-point, the perfect crystal's lowest empty level lies 0.84 eV above the conduction-band bottom, and the electron gains up to 0.31 eV by exchange with itself.", "In r²SCAN the crystal's bands meet or nearly do, so its step to the valence-band top is rough.", "The remaining notes are on the crystal's structure and ground state.", "In r²SCAN, a gap as narrow as this crystal's is often half the real one, or less."]}, "run_times": {"this_property": ["Our DFT code, r²SCAN DFPT permittivity and Born charges with their ground state (18 atoms, 192 k-points, further k-points of its own for the field's response): 2.1 min on 16 vCPUs (AMD EPYC).", "Our DFT code, RPA@r²SCAN dielectric matrix at one q-point with its ground state (18 atoms, 4 k-points, 955 empty bands, 150 eV screening cutoff): 23 s on 16 vCPUs (AMD EPYC).", "Our DFT code, DD-RSH-CAM single point (18 atoms, 64 k-points): 50 s on 16 vCPUs (AMD EPYC).", "Our DFT code, HSE06 single point (18 atoms, 64 k-points): 32 s on 16 vCPUs (AMD EPYC).", "Our DFT code, r²SCAN single point with band energies (18 atoms, 72 k-points, bands at 4 k-points): 19 s on 4 vCPUs (Intel Xeon).", "Our DFT code, r²SCAN DFPT permittivity and Born charges with their ground state (18 atoms, 75 k-points): 2.5 min on 16 vCPUs (AMD EPYC).", "Our DFT code, r²SCAN DFPT Γ-point phonons with their ground state (18 atoms, 75 k-points): 15 min on 16 vCPUs (AMD EPYC).", "pydefect, finite-size charge corrections, 18 runs: 2 to 3 s each on 4 vCPUs, summing to 40 s.", "Its runs, timed or not, include those on the perfect crystal, and the semilocal search for the defect's structures."]}}